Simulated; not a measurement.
{"formula": "RhGeTe", "space_group": "P2_1/c", "property": "orbital make-up of the electronic states", "method": {"name": "r²SCAN, with Löwdin's projections of the states", "program": "our DFT code", "known_error": "In our tests on 61 crystals, our DFT code and VASP agreed within 0.05 eV on a centre and 1 point on a share nine times in ten, but another choice of orbitals often changes a share by 10 to 60% of itself, and typically moves a centre by 0.1 eV, or by 0.3 for an early metal's d and 0.7 for a metal's p."}, "notes": ["Our DFT code projects the states on free atoms' orbitals, made orthogonal by Löwdin's method, and our own script averages over energy, so counts and shares are approximate.", "A shell's centre is the mean energy of the middle 80% of its filled states, over all its element's atoms, and its marks are the means around their 10% and 90% points. Its count includes its share of the bonds, so a formally empty shell has one too.", "Energies are from the valence-band top, and states are counted down to −12 eV, or −17 for Ge 4s, Ge 4p, Te 5s and Te 5p. A shell may have gaps between its marks, so its centre is a mean and needn't be a level. Weight in a distant band can pull a mark far out, and the centre too.", "The shares of the highest filled and the lowest empty state are means over any states that are degenerate with them. Those within 0.3 eV can differ, since a flatter band nearby can outweigh that state.", "The rest of the states lies in shells that aren't named, such as most elements' outer s, or in no orbital, as between the atoms. Most metals' empty p shells aren't projected on, so their neighbours' counts and shares take in part of that weight.", "These states are calculated without spin–orbit coupling, which would split Te 5p."], "caution": "The crystal's structure or ground state is in some doubt; see the notes after the results.", "structure": {"cell": {"a": 6.464, "b": 6.384, "c": 6.496, "beta": 115.8}, "sites": [["Rh", "4e", 0.2196, 0.0082, 0.2111], ["Ge", "4e", 0.1458, 0.149, 0.8343], ["Te", "4e", 0.3397, 0.6226, 0.1407]], "relaxed_in": "r²SCAN", "starting_structure": "a calculated one from the Alexandria database"}, "values": {"filled_shells": {"Rh 4d": {"electrons_per_atom": 8.3, "centre_eV": -2.8, "lower_mark_eV": -5.1, "upper_mark_eV": -1.3}, "Ge 4s": {"electrons_per_atom": 1.6, "centre_eV": -8.26, "lower_mark_eV": -10.2, "upper_mark_eV": -3.5}, "Ge 4p": {"electrons_per_atom": 2.5, "centre_eV": -3.15, "lower_mark_eV": -7.5, "upper_mark_eV": -0.8}, "Te 5s": {"electrons_per_atom": 1.7, "centre_eV": -11.68, "lower_mark_eV": -12.9, "upper_mark_eV": -6.7}, "Te 5p": {"electrons_per_atom": 4.0, "centre_eV": -3.42, "lower_mark_eV": -6.4, "upper_mark_eV": -0.8}}, "shares_within_0.3_eV_of_the_valence_band_top_percent": {"Te 5p": 43, "Ge 4p": 33, "Rh 4d": 17, "Ge 4s": 2, "Te 5s": 1, "the rest": 4}, "shares_within_0.3_eV_of_the_conduction_band_bottom_percent": {"Rh 4d": 51, "Te 5p": 18, "Ge 4s": 15, "Te 5s": 7, "Ge 4p": 7, "the rest": 2}, "shares_of_the_highest_filled_state_percent": {"Te 5p": 47, "Ge 4p": 29, "Rh 4d": 18, "Ge 4s": 2, "Te 5s": 1, "the rest": 3}, "shares_of_the_lowest_empty_state_percent": {"Rh 4d": 57, "Ge 4s": 16, "Te 5p": 14, "Te 5s": 8, "Ge 4p": 4, "the rest": 2}}, "ground_state": {"method": "r²SCAN", "program": "our DFT code", "energy_above_hull_meV_per_atom": 0, "magnetic_order": "none"}, "notes_on_the_results": {"notes": ["The remaining notes are on the crystal's structure and ground state.", "In r²SCAN, a gap as narrow as this crystal's is often half the real one, or less."]}, "run_times": {"this_property": ["Our DFT code, r²SCAN single point with density of states (12 atoms, 5×5×5 k-mesh, 900-point k-mesh for the density of states): 42 s on 16 vCPUs (AMD EPYC)."]}}